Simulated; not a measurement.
{"formula": "Rb3TlMn2Br9", "space_group": "P-3m1", "property": "magnetic ground state among collinear orders", "method": {"name": "r²SCAN+U+rVV10 (U = 1.7 eV on Mn)", "program": "dft", "known_error": "On oxides and halides with a U in our tests, it told rightly whether a magnet has a net moment or is an antiferromagnet in 158 of 184, missed measured ordered moments by 0.3 μB on average, and gave an order to 10 of 11 that really have none."}, "notes": ["The moments are spins alone, and a site's is that within a sphere whose radius is about 0.4 of its atom's shortest bond.", "A label such as Br2 counts that element's sites, in the structure's order.", "The values with spin–orbit coupling rest on a further run, with no atom moved and the spins started along c. All the others leave it out."], "caution": "Some of these results are doubtful; see the notes after them.", "structure": {"cell": {"a": 7.7, "c": 9.505}, "sites": [["Rb", "1a", 0, 0, 0], ["Rb", "2d", "1/3", "2/3", 0.3293], ["Tl", "1b", 0, 0, 0.5], ["Mn", "2d", "1/3", "2/3", 0.8433], ["Br", "3e", 0.5, 0, 0], ["Br", "6i", 0.1745, 0.8255, 0.6808]], "relaxed_in": "r²SCAN+U+rVV10 (U = 1.7 eV on Mn)", "starting_structure": "a calculated one from the Alexandria database"}, "values": {"magnetic_order": "antiferromagnetic", "kind_of_order_is_decided_in_this_method": true, "net_moment_μB_per_formula_unit": 0.0, "site_moments_μB": {"Tl": [0.16, -0.16], "Mn": [4.44, -4.44], "Br2": [0.03, -0.03]}, "with_spin_orbit": {"sizes_of_spin_moments_μB": {"Tl": 0.17, "Mn": 4.43}}, "without_it_on_the_same_k_points": {"sizes_of_spin_moments_μB": {"Tl": 0.17, "Mn": 4.43}}, "list_of_orders": [{"order": "the ground state's order (spins opposed in all of the Mn–Mn pairs at 5.35 Å and none at 7.90 Å)", "energy_meV_per_magnetic_atom": -11.9}, {"order": "spins opposed in 2/3 of the Mn–Mn pairs at 5.35 Å and 2/3 at 7.90 Å", "energy_meV_per_magnetic_atom": -1.1}, {"order": "parallel spins", "energy_meV_per_magnetic_atom": 0}, {"order": "spins opposed in 1/3 of the Mn–Mn pairs at 5.35 Å and 2/3 at 7.90 Å", "energy_meV_per_magnetic_atom": 5.1}]}, "ground_state": {"method": "r²SCAN+U+rVV10", "program": "dft", "energy_above_hull_meV_per_atom": 52}, "notes_on_the_results": {"notes": ["By their coarse meshes of k-points, the list's energies can be several meV off.", "The crystal's relaxation moved far from the starting structure.", "Spins are opposed in all of the Mn–Mn pairs at 5.35 Å and in none at 7.70 Å. The spins form (001) layers 3.0 to 6.5 Å apart, two up and two down. The pairs that Br bridges at over 140° are Mn–Br–Mn at 5.35 Å (180°), all opposed.", "This is the lowest state found from 12 collinear starts. The list's distances and energies, per Mn, are from rougher runs with fewer k-points, on the structure relaxed from parallel spins. With the full k-points, and relaxed only where that promised a gain, this state lies 11.8 meV per Mn below parallel spins. The list leaves out further states, from +20 up.", "The electrons with a U may settle in several states, and this is the lowest that a search found in this cell.", "The ground state's Fermi level lies about 1.0 eV below a gap of about 2.4 eV, with 2 holes between them for every 30 atoms.", "The crystal comes out as a metal with its U, which suits insulators: a U favours moments, and an order of charges or orbitals that would open a gap can be missed."]}}